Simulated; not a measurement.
{"formula": "SrCuScSeS2", "space_group": "Cmcm", "property": "relaxed structure and formation energy", "method": {"name": "r²SCAN", "program": "dft", "known_error": "On compounds other than oxides and halides in our tests, it missed measured formation enthalpies by 0.06 eV per atom and volumes by 1.6% on average. Its competing phases and elements may have used any of our builds. Put on one zero, their energies agreed within 0.13 meV per atom in nine of ten, but about one magnetic run in fifty ended in another state."}, "notes": ["A learned potential took the relaxation's first steps, and DFT finished it. No distortion of lower symmetry was looked for, except any that an order of spins or orbitals brings, so the crystal may be unstable against one.", "The hull is built from a list of measured and predicted phases of these elements, in the same method. Most of those were relaxed by a learned potential and then loosely by DFT, which in a few left the potential's cell as it was.", "In our tests the cohesive energies of 22 transition metals missed by 0.4 eV per atom on average, and a compound carries its elements' errors in proportion.", "Our list of phases has no other structure of this formula, so none was compared.", "r²SCAN puts Cu's and Ag's filled d levels too high, so such a compound's gap is typically 0.6 to 1.1 eV too narrow, and can close."], "caution": "Some of these results are doubtful; see the notes after them.", "values": {"formation_energy_eV_per_atom": -1.782, "energy_above_hull_meV_per_atom": 24, "cohesive_energy_eV_per_atom": 4.81, "band_gap_eV": 1.06, "gap_is_direct": false, "least_direct_gap_eV": 1.17, "density_g_per_cm3": 4.41, "volume_Å3_per_atom": 21.3, "magnetic_order": "none", "dimensions_of_bonding": 3, "is_polar": false, "nearest_neighbours_Å": {"Cu–S": 2.28, "Cu–Se": 2.43, "Sc–S": 2.64, "Sr–Se": 3.06}, "neighbours": {"Sr": "2 Se at 3.06 Å, 6 S (4 at 3.07 and 2 at 3.59 Å) and 2 Cu at 3.36 Å", "Cu": "2 S at 2.28 Å, 2 Se at 2.43 Å and 4 Sc at 3.19 Å [CuS₂Se₂ tetrahedron]", "Sc": "4 S at 2.64 Å, 2 Se at 2.73 Å and 4 Cu at 3.19 Å [ScS₄Se₂ octahedron, angles 86 to 94°]", "Se": "2 Cu at 2.43 Å (106° apart), 2 Sc at 2.73 Å and 2 Sr at 3.06 Å", "S": "1 Cu at 2.28 Å, 2 Sc at 2.64 Å and 3 Sr (2 at 3.07 and 1 at 3.59 Å)"}, "shortest_distances_of_other_pairs_Å": {"Sr–Sr": 3.87, "Cu–Cu": 3.87, "Sc–Sc": 3.87}, "lowest_mixture_of_other_formulas": [{"formula": "SrCuScS3", "space_group": "Cmcm", "share_of_atoms": 0.667, "formation_energy_eV_per_atom": -1.863, "structure_is_from": "Alexandria"}, {"formula": "SrCuScSe3", "space_group": "Cmcm", "share_of_atoms": 0.333, "formation_energy_eV_per_atom": -1.692, "structure_is_from": "OQMD"}], "energy_above_that_mixture_meV_per_atom": 24}, "structure": {"cell": {"a": 3.869, "b": 13.177, "c": 10.028}, "sites": [["Sr", "4c", 0, 0.2385, 0.25], ["Cu", "4c", 0, 0.5299, 0.25], ["Sc", "4a", 0, 0, 0], ["Se", "4c", 0, 0.9184, 0.25], ["S", "8f", 0, 0.3725, 0.562]], "relaxed_in": "r²SCAN", "before_relaxation": {"source": "a calculated one from the Open Quantum Materials Database", "space_group": "Cmcm", "cell": {"a": 3.866, "b": 13.282, "c": 10.039}, "sites": [["Sr", "4c", 0, 0.2379, 0.25], ["Cu", "4c", 0, 0.5307, 0.25], ["Sc", "4a", 0, 0, 0], ["Se", "4c", 0, 0.9177, 0.25], ["S", "8f", 0, 0.372, 0.5606]]}}, "notes_on_the_results": {"notes": ["In a separate calculation of its elastic constants at 0 K, a strain lowered the structure's energy, so it came out mechanically unstable. These values are for it undistorted.", "Through its 2 Se and 6 S, Sr shares faces with 2 Sr, edges with 4 Sr, 3 Cu and 6 Sc, and corners with 4 Cu and 4 Sc. Through its 2 Se and 2 S, Cu shares edges with 3 Sr and 4 Sc, and corners with 4 Sr and 2 Cu (Cu–Se–Cu 106°). Through its 2 Se and 4 S, Sc shares edges with 6 Sr, 4 Cu and 2 Sc, and corners with 4 Sr and 2 Sc (Sc–Se–Sc 134°).", "The formation energy is relative to fcc Sr (ferromagnetic in r²SCAN, unlike the real metal; the moments lower that metal by about 8 meV per Sr atom), fcc Cu, hcp Sc (ferromagnetic in r²SCAN, unlike the real metal; the moments lower that metal by about 40 meV per Sc atom), trigonal Se and orthorhombic S₈.", "No moments survive from a start with parallel spins.", "The band gap is indirect, from Γ to the zone-boundary point k = (0, 1, 0). The least direct gap lies at the zone-boundary point k = (0, 1, 0). Here k is in the reciprocal axes of the conventional cell."]}, "run_times": {"relaxation_and_ground_state": ["The learned potential PET-MAD, first guess at the structure, which DFT may not use (12 atoms): 13 s on 4 vCPUs (AMD EPYC).", "r²SCAN single point, 2 runs (12 atoms): 15 s (48 k-points, spin-polarised) and 17 s (160 k-points) on 4 vCPUs (AMD EPYC).", "r²SCAN relaxation (12 atoms, 48 k-points, 5 steps): 17 s on 4 vCPUs (AMD EPYC).", "r²SCAN single point with band energies, 2 runs (12 atoms, 48 k-points): 12 s (bands at 8 k-points) and 18 s (bands at 50 k-points) on 4 vCPUs (AMD EPYC).", "Together these used 6.1 vCPU-minutes."]}}